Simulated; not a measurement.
{"formula": "RbPbTmBr6", "space_group": "P312", "property": "relaxed structure and formation energy", "method": {"name": "r²SCAN+rVV10", "program": "Our DFT code, and our DFT code for spin–orbit coupling"}, "notes": ["A learned potential took the relaxation's first steps, and DFT finished it. No distortion of lower symmetry was looked for, except any that an order of spins or orbitals brings, so the crystal may be unstable against one.", "The values with spin–orbit coupling rest on a further run, with no atom moved. All the others leave it out. In our tests on four compounds of Pb, formation energies lay 0.12 eV per atom below measured enthalpies on average without the coupling, and 0.03 below with it.", "The hull is built from a list of measured and predicted phases of these elements, in the same method. Most of those were relaxed by a learned potential and then loosely by DFT, which in a few left the potential's cell as it was.", "Our list of phases has no other structure of this formula, so none was compared.", "Tm is calculated as trivalent, with its 4f electrons held in the core, so their moment and levels are left out. Its PAW file is pslibrary's, regenerated with an added f projector that was set by agreement with VASP.", "The gap in r²SCAN+rVV10 is usually too narrow, unless a real 4f level lies inside it.", "With spin–orbit coupling a gap in r²SCAN+rVV10 is usually too narrow, so it needn't be nearer the real one than the gap without."], "values": {"formation_energy_eV_per_atom": -1.733, "energy_above_hull_meV_per_atom": 28, "band_gap_eV": 4.43, "gap_is_direct": false, "least_direct_gap_eV": 4.46, "density_g_per_cm3": 4.55, "volume_Å3_per_atom": 38.13, "magnetic_order_without_4f_moments": "none", "formation_energy_with_spin_orbit_eV_per_atom": -1.699, "band_gap_with_spin_orbit_eV": 3.45, "least_direct_gap_with_spin_orbit_eV": 3.45, "dimensions_of_bonding": 3, "is_polar": false, "nearest_neighbours_Å": {"Tm–Br": 2.76, "Pb–Br": 3.01, "Rb–Br": 3.37}, "neighbours": {"Rb": "6 Br at 3.37 Å [RbBr₆ octahedron, angles 83 to 93°]", "Pb": "6 Br at 3.01 Å [PbBr₆ octahedron, angles 78 to 96°]", "Tm": "6 Br at 2.76 Å [TmBr₆ octahedron, angles 87 to 96°]", "Br": "1 Tm at 2.76 Å, 1 Pb at 3.01 Å and 1 Rb at 3.37 Å"}, "lowest_mixture_of_other_formulas": [{"formula": "RbPb2Br5", "space_group": "I4/mcm", "share_of_atoms": 0.444, "formation_energy_eV_per_atom": -1.324, "structure_is_from": "the Materials Project"}, {"formula": "TmBr3", "space_group": "C2/m", "share_of_atoms": 0.333, "formation_energy_eV_per_atom": -2.12, "structure_is_by_analogy": true}, {"formula": "Rb2TmBr5", "space_group": "Pnma", "share_of_atoms": 0.222, "formation_energy_eV_per_atom": -2.1, "structure_is_by_analogy": true}], "energy_above_that_mixture_meV_per_atom": 28}, "structure": {"cell": {"a": 7.545, "c": 6.961}, "sites": [["Rb", "1a", 0, 0, 0], ["Pb", "1d", "1/3", "2/3", 0.5], ["Tm", "1f", "2/3", "1/3", 0.5], ["Br", "6l", 0.3851, 0.0262, 0.7334]], "relaxed_in": "r²SCAN+rVV10", "before_relaxation": {"source": "a calculated one from the Alexandria database", "space_group": "P312", "cell": {"a": 7.628, "c": 7.487}, "sites": [["Rb", "1a", 0, 0, 0], ["Pb", "1d", "1/3", "2/3", 0.5], ["Tm", "1f", "2/3", "1/3", 0.5], ["Br", "6l", 0.3831, 0.0269, 0.7181]]}}, "notes_on_the_results": {"notes": ["Through its 6 Br, Pb shares edges with 3 Tm. Through its 6 Br, Tm shares edges with 3 Pb. That count leaves out Rb.", "The formation energy is relative to bcc Rb, fcc Pb, hcp Tm (with weak ferromagnetic 5d moments in r²SCAN+rVV10; another order or stacking of that metal may lie slightly lower) and solid Br₂.", "Formation energies here have false steps from one lanthanide to the next. The energy above the hull mostly cancels these steps. These calculations overstate the lanthanides' contraction. In our r²SCAN tests against measured cells, insulators' volumes were typically 2% too large with Pr or Nd and 1 to 2% too small with Dy to Tm, against 0.5% too large with Y, La or Lu. Tm's empty 4f level may really lie below the conduction band, and narrow the gap.", "No moments survive from a start with parallel spins.", "The band gap is indirect, from a point near k = (0.33, 0.33, 0.28) to A. The least direct gap lies at a point near k = (0.33, 0.33, 0.23). Here k is in the reciprocal axes of the conventional cell.", "The earlier builds can't add it with PAW files that hold 4f electrons in the core. The two runs' gaps are 3.45 eV with the coupling and 4.42 eV without it, and the gap that is given adds that change to the ground state's own."], "on_the_method": {"known_error": "On compounds with a large volume per atom in our tests, it missed measured formation enthalpies by 0.06 eV per atom and volumes by 1.7% on average. Its competing phases and elements may have used any of our builds. Put on one zero, their energies agreed within 0.13 meV per atom in nine of ten, but about one magnetic run in fifty ended in another state."}}, "run_times": {"relaxation_and_ground_state": ["The learned potential PET-OMat, first guess at the structure, which DFT may not use (9 atoms): 7 s on 4 vCPUs (Intel Xeon).", "Our DFT code, r²SCAN+rVV10 single point (9 atoms, 3×3×3 k-mesh, spin-polarised): 21 s on 4 vCPUs (Intel Xeon).", "Our DFT code, r²SCAN+rVV10 relaxation, 2 runs (9 atoms): 14 s (36 k-points, 2 steps) and 27 s (3×3×3 k-mesh, 7 steps) on 4 vCPUs (Intel Xeon).", "Our DFT code, r²SCAN+rVV10 relaxation (9 atoms, 150 k-points, 2 steps): 16 s on 16 vCPUs (Intel Xeon).", "Our DFT code, r²SCAN+rVV10 single point with band energies, 3 runs (9 atoms, 36 k-points): from 11 s (bands at 11 k-points) to 26 s (bands at 39 k-points) on 4 vCPUs (Intel Xeon), summing to 54 s.", "Our DFT code, r²SCAN+rVV10 single point with band energies (9 atoms, 3×3×3 k-mesh, bands at 11 k-points): 15 s on 4 vCPUs (Intel Xeon).", "Our DFT code, r²SCAN+rVV10+SOC single point with band energies (9 atoms, 3×3×3 k-mesh, bands at 11 k-points, with a search for the band edges over many further k-points): 67 s on 4 vCPUs (Intel Xeon).", "Together these used 18 vCPU-minutes."]}}